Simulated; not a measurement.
{"formula": "CaScSb", "space_group": "P4/nmm", "property": "magnetic moments under pressure", "method": {"name": "r²SCAN+rVV10, from cells of slightly less and more volume with the shape and atoms relaxed, at 0 K", "program": "dft", "known_error": "In our tests of r²SCAN on three strongly magnetic metals, the net moment's fall with pressure was within 12% of the measured one in two of them, but three times too small in YFe₂, and in 29 crystals whose d ln m/d ln V was 1 or more, another meta-GGA found no magnetic order in half, and typically differed by a factor of two in the rest."}, "notes": ["The values leave out spin–orbit coupling.", "The remaining notes are on the crystal's structure and ground state.", "r²SCAN+rVV10 can give a metal moments that are too large, or that the real one lacks, and can choose the wrong order."], "caution": "The crystal's structure or ground state is in some doubt; see the notes after the results.", "structure": {"origin_choice": 2, "cell": {"a": 4.453, "c": 8.175}, "sites": [["Ca", "2c", 0.25, 0.25, 0.3459], ["Sc", "2a", 0.75, 0.25, 0], ["Sb", "2c", 0.25, 0.25, 0.7456]], "relaxed_in": "r²SCAN+rVV10", "starting_structure": "a calculated one from the Alexandria database"}, "values": {"log_moment_slope_with_log_volume": 1.57, "hydrostatic_bulk_modulus_GPa": 52.9}, "ground_state": {"method": "r²SCAN+rVV10", "program": "dft", "energy_above_hull_meV_per_atom": 36, "magnetic_order": "antiferromagnetic", "kind_of_order_is_decided_in_this_method": false}, "notes_on_the_results": {"notes": ["With 2% less and more volume (steps of 0.02 in ln V), and the shape and atoms relaxed, in the same magnetic order, the pressure changes by +1.10 and −1.01 GPa, which is a bulk modulus of 52.9 GPa. Each 1% of volume changes a by 0.36% and c by 0.28%.", "The integral of the spin density's size, which is 0.25 μB per atom, changes by −3.16% when squeezed and by +3.10% when stretched, so d ln m/d ln V is 1.57.", "The remaining notes are on the crystal's structure and ground state.", "The crystal lies 36 meV per atom above another structure of this formula, one from Alexandria in space group I4/mmm.", "The magnetic order is undecided, since the lowest states are too close to rank with confidence.", "In its magnetic order, a distortion strains the crystal by up to 1.2%, which is averaged out in the structure that is given."]}, "run_times": {"this_property": ["r²SCAN+rVV10 relaxation in a fixed cell, 6 runs (12 atoms, 256 k-points, spin-polarised): from 14 s (3 steps) to 50 s (4 steps) on 16 vCPUs, summing to 2.9 min."]}}